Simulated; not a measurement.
{"formula": "Y8P3NS4", "space_group": "R-3m", "property": "optical response and colour of a metal", "method": {"name": "r²SCAN", "program": "dft", "known_error": "In our tests on 21 metals, its reflectance near 633 nm missed the measured one by 4 percentage points in the median, but by 19 to 28 in copper, TiN and AuAl₂, and in an earlier test by 38 in VN."}, "notes": ["The spectrum is that of independent particles, without local fields or spin–orbit coupling. The free electrons' damping isn't calculated, but taken as 0.1 eV. The transitions between bands are smeared by 0.1 eV, and their lifetimes, which would smooth peaks and dips, are left out.", "A reflectance is a flat surface's at normal incidence, and the colour is that of its mirror reflection in daylight. They and ε are means over polarisations. The film is free-standing and has that mean ε, and the sunlight is AM1.5G. The sphere is far smaller than the wavelength, and a value for a range is a mean over photon energy. The dip is the lowest clear local minimum from 390 to 750 nm, and its place is only rough.", "The lowest plasmon is taken as the first energy at which ε₁ rises through zero with an ε₂ under 2, or under 5 if that zero is sharp. The strongest peak of energy loss can lie far higher."], "values": {"unscreened_plasma_energy_of_free_electrons_eV": 3.86, "least_unscreened_plasma_energy_over_polarisations_eV": 3.57, "polarisation_of_plasmon_and_onset": "across c", "lowest_plasmon_eV": 1.93, "interband_onset_eV": null, "width_of_clear_window_above_plasmon_eV": 0.0, "reflectance_percent": {"450 nm": 22, "550 nm": 9, "633 nm": 14, "650 nm": 22}, "permittivity_at_633_nm": {"ε1": 0.38, "ε2": 1.6}, "dip_in_reflectance": {"wavelength_nm": 590, "reflectance_percent": 7}, "interband_ε2": {"0.5 eV": 28, "0.75 eV": 9.4, "1 eV": 5.7, "1.25 eV": 4.9, "1.5 eV": 2.7, "2 eV": 1.3, "3 eV": 3.9, "5 eV": 6.6}, "colour_CIELAB": {"L*": 39, "a*": 10, "b*": -23, "C*": 25}, "sunlight_absorbed_by_an_opaque_piece_percent": 52, "daylight_through_a_10_nm_film_percent": 84, "width_of_hyperbolic_range_eV": 0.0, "absorption_of_a_small_sphere_in_water_um2_per_um3": {"400 to 700 nm": 13, "700 to 1350 nm": 27}, "mean_interband_ε2_from_800_to_2500_nm": 7.9}, "structure": {"cell": {"a": 7.786, "c": 19.241}, "sites": [["Y", "6c", 0, 0, 0.2475], ["Y", "18h", 0.1569, 0.8431, 0.576], ["P", "9d", 0.5, 0, 0.5], ["N", "3b", 0, 0, 0.5], ["S", "3a", 0, 0, 0], ["S", "9e", 0.5, 0, 0]], "relaxed_in": "r²SCAN", "starting_structure": "a calculated one from the Alexandria database"}, "ground_state": {"method": "r²SCAN", "program": "dft", "energy_above_hull_meV_per_atom": 54, "magnetic_order": "none"}, "notes_on_the_results": {"notes": ["The free electrons' plasma energy is 3.86 eV (4.0 across c and 3.6 along c). The plasmon is given for light polarised across c, where the crystal conducts best. With the transitions between bands, the lowest plasmon lies at 1.93 eV, where that polarisation's ε₁ rises through zero and ε₂, with the free electrons' part, is 1.3. By axis, the lowest plasmons are: 1.93 eV across c and none under 8 eV (a zero at 1.89 eV is too damped) along c.", "Up to 8 eV, the mean ε₂ of the transitions between bands has a local peak of 7.6 at 5.4 eV. For light polarised across c, the ε₂ of the transitions between bands is already over 1 at 0.3 eV, the lowest energy that is looked at, so no onset is given. But it falls under 1 higher up. Counting only energies below 5 eV, it stays there longest from 2.07 eV, and that stretch ends at 2.29 eV. It is over 1 at the plasmon, so no clear window, in which it would stay under 1, opens there.", "At 633 nm, depending on the polarisation, it reflects 13% across c and 16% along c, a contrast of 2 points by the unrounded values.", "Between 0.5 and 5 eV, a small sphere of it in water absorbs with its most prominent peak at 1.65 eV, where its cross-section for each volume is 77 μm² per μm³ and ε is −3.3 + 1.9i for the polarisation that absorbs most. The sphere's plasmon needs ε₁ near −3.5 and a small ε₂.", "From 7.21 eV to 7.87 eV, ε₁ is negative for one polarisation and positive for another. But to count as hyperbolic it has to be larger in size than ε₂ in both, and no such range is 0.05 eV wide. Within that stretch it comes nearest at 7.37 eV, where ε is −0.56 + 7.1i across c and 0.53 + 6.9i along c."]}, "run_times": {"this_property": ["r²SCAN single point with independent-particle optics (16 atoms, 6×6×6 k-mesh, 203 bands, k·p interpolation between the k-points): 2.4 min on 4 vCPUs (AMD EPYC)."]}}